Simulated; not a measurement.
{"series": "Binding of L, with a charge of −1, to give Co(II) with 1 × L, at a net charge of +1", "what_changes": "the ligand L", "about": "These values are gathered from the members' own records, and the series may have further members that aren't given here. A pair of members is compared in the methods that have both. The methods disagree on it if two put it in opposite orders, each by more than any stated margin, and it's otherwise too close to tell if one is within that margin. Signs are counted likewise. A percentage is null where the mean size is within the margin. Agreement between methods doesn't show that they're right.", "quantities": [{"quantity": "log₁₀ K of binding, with 12 outer waters", "methods_and_checks": ["Single points in def2-TZVPD and SMD water, with any CCSD(T) in a local approximation (DLPNO) and near its basis limit, on B3LYP-D4's structures and vibrations of the lowest forms that a learned potential proposed, at 25 °C. Any CCSD(T) has ωB97M-V's outer waters. All methods share their arrangements, which scatter by about 6 kJ/mol a solute, so small differences between members may be chance. Against 553 binding constants that were measured, or follow from measured constants, ωB97M-V's values with 12 outer waters were 2.5 powers of ten off on average (50% of their mean size), with a mean error of +1.8. The other methods' average misses were: PBE0-D3(BJ) 3.3, r²SCAN-D4 2.9, CCSD(T) 2.5 (on 131). Between like-charged cases that differ only in the ion or the ligand, the 2741 changes were off by 67% of their measured mean size, and 92% of the 1754 of a power of ten or more had the right sign. Within one oxidation state, the 2708 changes were off by 67% of their measured mean size, and 92% of the 1736 of a power of ten or more had the right sign. The check of ωB97M-V, whose marks were 2 powers of ten, 50% and 85%, was missed."], "members": [{"member": "1,2,3-triazole, as C₂H₂N₃⁻", "note": "[Co(H₂O)₆]²⁺ + C₂H₂N₃⁻ ⇌ [Co(C₂H₂N₃)(H₂O)₅]⁺ + H₂O.", "ωB97M-V": 6.3, "PBE0-D3(BJ)": 6.9, "r²SCAN-D4": 6.6}, {"member": "1,2,4-triazole, as C₂H₂N₃⁻", "note": "[Co(H₂O)₆]²⁺ + C₂H₂N₃⁻ ⇌ [Co(C₂H₂N₃)(H₂O)₅]⁺ + H₂O.", "ωB97M-V": 6.0, "PBE0-D3(BJ)": 7.0, "r²SCAN-D4": 6.8}, {"member": "3-amino-1,2,4-triazole, as C₂H₃N₄⁻", "note": "[Co(H₂O)₆]²⁺ + C₂H₃N₄⁻ ⇌ [Co(C₂H₃N₄)(H₂O)₅]⁺ + H₂O.", "ωB97M-V": 8.2, "PBE0-D3(BJ)": 8.2, "r²SCAN-D4": 8.5}, {"member": "5-aminotetrazolate, as CH₂N₅⁻", "note": "[Co(H₂O)₆]²⁺ + CH₂N₅⁻ ⇌ [Co(CH₂N₅)(H₂O)₅]⁺ + H₂O.", "ωB97M-V": 6.2, "PBE0-D3(BJ)": 5.8, "r²SCAN-D4": 6.2}, {"member": "8-hydroxyquinolinate, as C₉H₆NO⁻", "note": "[Co(H₂O)₆]²⁺ + C₉H₆NO⁻ ⇌ [Co(C₉H₆NO)(H₂O)₄]⁺ + 2 H₂O.", "ωB97M-V": 12.3, "PBE0-D3(BJ)": 13.7, "r²SCAN-D4": 13.0}, {"member": "L-alaninate, as C₃H₆NO₂⁻", "note": "[Co(H₂O)₆]²⁺ + C₃H₆NO₂⁻ ⇌ [Co(C₃H₆NO₂)(H₂O)₄]⁺ + 2 H₂O.", "ωB97M-V": 7.9, "PBE0-D3(BJ)": 9.0, "r²SCAN-D4": 7.9}, {"member": "L-histidinate, as C₆H₈N₃O₂⁻", "note": "[Co(H₂O)₆]²⁺ + C₆H₈N₃O₂⁻ ⇌ [Co(C₆H₈N₃O₂)(H₂O)₃]⁺ + 3 H₂O.", "ωB97M-V": 12.0, "PBE0-D3(BJ)": 13.4, "r²SCAN-D4": 12.4}, {"member": "L-lactate, as C₃H₅O₃⁻", "note": "[Co(H₂O)₆]²⁺ + C₃H₅O₃⁻ ⇌ [Co(C₃H₅O₃)(H₂O)₅]⁺ + H₂O.", "ωB97M-V": 4.2, "PBE0-D3(BJ)": 4.2, "r²SCAN-D4": 4.5}, {"member": "L-methioninate, as C₅H₁₀NO₂S⁻", "note": "[Co(H₂O)₆]²⁺ + C₅H₁₀NO₂S⁻ ⇌ [Co(C₅H₁₀NO₂S)(H₂O)₃]⁺ + 3 H₂O.", "ωB97M-V": 9.6, "PBE0-D3(BJ)": 12.2, "r²SCAN-D4": 10.7}, {"member": "L-prolinate, as C₅H₈NO₂⁻", "note": "[Co(H₂O)₆]²⁺ + C₅H₈NO₂⁻ ⇌ [Co(C₅H₈NO₂)(H₂O)₄]⁺ + 2 H₂O.", "ωB97M-V": 9.2, "PBE0-D3(BJ)": 9.7, "r²SCAN-D4": 9.2}, {"member": "L-serinate, as C₃H₆NO₃⁻", "note": "[Co(H₂O)₆]²⁺ + C₃H₆NO₃⁻ ⇌ [Co(C₃H₆NO₃)(H₂O)₄]⁺ + 2 H₂O.", "ωB97M-V": 9.5, "PBE0-D3(BJ)": 11.0, "r²SCAN-D4": 10.2}, {"member": "acetate, as C₂H₃O₂⁻", "note": "[Co(H₂O)₆]²⁺ + C₂H₃O₂⁻ ⇌ [Co(C₂H₃O₂)(H₂O)₅]⁺ + H₂O.", "ωB97M-V": 2.6, "PBE0-D3(BJ)": 2.9, "r²SCAN-D4": 2.8}, {"member": "acetohydroxamate, as C₂H₄NO₂⁻", "note": "[Co(H₂O)₆]²⁺ + C₂H₄NO₂⁻ ⇌ [Co(C₂H₄NO₂)(H₂O)₄]⁺ + 2 H₂O.", "ωB97M-V": 7.9, "PBE0-D3(BJ)": 8.5, "r²SCAN-D4": 8.2}, {"member": "acetylacetonate, as C₅H₇O₂⁻", "note": "[Co(H₂O)₆]²⁺ + C₅H₇O₂⁻ ⇌ [Co(C₅H₇O₂)(H₂O)₄]⁺ + 2 H₂O.", "ωB97M-V": 7.8, "PBE0-D3(BJ)": 9.5, "r²SCAN-D4": 9.4}, {"member": "benzimidazole, as C₇H₅N₂⁻", "note": "[Co(H₂O)₆]²⁺ + C₇H₅N₂⁻ ⇌ [Co(C₇H₆N₂)(OH)(H₂O)₃]⁺ + 2 H₂O.", "ωB97M-V": 7.3, "PBE0-D3(BJ)": 8.8, "r²SCAN-D4": 8.3}, {"member": "benzoate, as C₇H₅O₂⁻", "note": "[Co(H₂O)₆]²⁺ + C₇H₅O₂⁻ ⇌ [Co(C₇H₅O₂)(H₂O)₅]⁺ + H₂O.", "ωB97M-V": 4.9, "PBE0-D3(BJ)": 5.3, "r²SCAN-D4": 5.3}, {"member": "benzotriazole, as C₆H₄N₃⁻", "note": "[Co(H₂O)₆]²⁺ + C₆H₄N₃⁻ ⇌ [Co(C₆H₄N₃)(H₂O)₅]⁺ + H₂O.", "ωB97M-V": 4.0, "PBE0-D3(BJ)": 4.9, "r²SCAN-D4": 4.5}, {"member": "bicinate, as C₆H₁₂NO₄⁻", "note": "[Co(H₂O)₆]²⁺ + C₆H₁₂NO₄⁻ ⇌ [Co(C₆H₁₂NO₄)(H₂O)₂]⁺ + 4 H₂O.", "ωB97M-V": 10.9, "PBE0-D3(BJ)": 13.5, "r²SCAN-D4": 12.3}, {"member": "bromide, as Br⁻", "note": "[Co(H₂O)₆]²⁺ + Br⁻ ⇌ [CoBr(H₂O)₅]⁺ + H₂O.", "ωB97M-V": 0.4, "PBE0-D3(BJ)": 1.3, "r²SCAN-D4": 1.0}, {"member": "chloride, as Cl⁻", "note": "[Co(H₂O)₆]²⁺ + Cl⁻ ⇌ [CoCl(H₂O)₅]⁺ + H₂O.", "ωB97M-V": 1.1, "PBE0-D3(BJ)": 1.4, "r²SCAN-D4": 1.3}, {"member": "cyanide, as CN⁻", "note": "[Co(H₂O)₆]²⁺ + CN⁻ ⇌ [Co(CN)(H₂O)₅]⁺ + H₂O.", "ωB97M-V": 8.2, "PBE0-D3(BJ)": 9.2, "r²SCAN-D4": 10.0}, {"member": "fluoride, as F⁻", "note": "[Co(H₂O)₆]²⁺ + F⁻ ⇌ [CoF(H₂O)₅]⁺ + H₂O.", "ωB97M-V": 3.7, "PBE0-D3(BJ)": 3.1, "r²SCAN-D4": 3.9}, {"member": "formate, as CHO₂⁻", "note": "[Co(H₂O)₆]²⁺ + CHO₂⁻ ⇌ [Co(CHO₂)(H₂O)₅]⁺ + H₂O.", "ωB97M-V": 3.0, "PBE0-D3(BJ)": 3.3, "r²SCAN-D4": 3.5}, {"member": "glycinate, as C₂H₄NO₂⁻", "note": "[Co(H₂O)₆]²⁺ + C₂H₄NO₂⁻ ⇌ [Co(C₂H₄NO₂)(H₂O)₄]⁺ + 2 H₂O.", "ωB97M-V": 6.7, "PBE0-D3(BJ)": 8.0, "r²SCAN-D4": 6.7}, {"member": "glycolate, as C₂H₃O₃⁻", "note": "[Co(H₂O)₆]²⁺ + C₂H₃O₃⁻ ⇌ [Co(C₂H₃O₃)(H₂O)₄]⁺ + 2 H₂O.", "ωB97M-V": 6.0, "PBE0-D3(BJ)": 7.8, "r²SCAN-D4": 7.3}, {"member": "hexafluoroacetylacetonate, as C₅HF₆O₂⁻", "note": "[Co(H₂O)₆]²⁺ + C₅HF₆O₂⁻ ⇌ [Co(C₅HF₆O₂)(H₂O)₄]⁺ + 2 H₂O.", "ωB97M-V": 5.7, "PBE0-D3(BJ)": 7.6, "r²SCAN-D4": 7.4}, {"member": "hypophosphite, as H₂PO₂⁻", "note": "[Co(H₂O)₆]²⁺ + H₂PO₂⁻ ⇌ [Co(H₂PO₂)(H₂O)₅]⁺ + H₂O.", "ωB97M-V": 2.8, "PBE0-D3(BJ)": 4.0, "r²SCAN-D4": 3.2}, {"member": "imidazole, as C₃H₃N₂⁻", "note": "[Co(H₂O)₆]²⁺ + C₃H₃N₂⁻ ⇌ [Co(C₃H₄N₂)(OH)(H₂O)₄]⁺ + H₂O.", "ωB97M-V": 10.4, "PBE0-D3(BJ)": 10.3, "r²SCAN-D4": 11.2}, {"member": "iodide, as I⁻", "note": "[Co(H₂O)₆]²⁺ + I⁻ ⇌ [CoI(H₂O)₅]⁺ + H₂O.", "ωB97M-V": -1.2, "PBE0-D3(BJ)": -0.1, "r²SCAN-D4": -0.9}, {"member": "maltolate, as C₆H₅O₃⁻", "note": "[Co(H₂O)₆]²⁺ + C₆H₅O₃⁻ ⇌ [Co(C₆H₅O₃)(H₂O)₄]⁺ + 2 H₂O.", "ωB97M-V": 8.4, "PBE0-D3(BJ)": 9.9, "r²SCAN-D4": 9.2}, {"member": "methanesulfonate, as CH₃O₃S⁻", "note": "[Co(H₂O)₆]²⁺ + CH₃O₃S⁻ ⇌ [Co(CH₃O₃S)(H₂O)₅]⁺ + H₂O.", "ωB97M-V": 3.0, "PBE0-D3(BJ)": 3.1, "r²SCAN-D4": 3.0}, {"member": "methanethiolate, as CH₃S⁻", "note": "[Co(H₂O)₆]²⁺ + CH₃S⁻ ⇌ [Co(CH₃S)(H₂O)₅]⁺ + H₂O. Its record lists a doubt.", "ωB97M-V": 6.2, "PBE0-D3(BJ)": 6.9, "r²SCAN-D4": 7.6}, {"member": "nitrate, as NO₃⁻", "note": "[Co(H₂O)₆]²⁺ + NO₃⁻ ⇌ [Co(NO₃)(H₂O)₅]⁺ + H₂O.", "ωB97M-V": 0.6, "PBE0-D3(BJ)": 1.4, "r²SCAN-D4": 1.3}, {"member": "nitrite, as NO₂⁻", "note": "[Co(H₂O)₆]²⁺ + NO₂⁻ ⇌ [Co(NO₂)(H₂O)₄]⁺ + 2 H₂O.", "ωB97M-V": 1.7, "PBE0-D3(BJ)": 3.0, "r²SCAN-D4": 2.9}, {"member": "peroxide, as HO₂⁻", "note": "[Co(H₂O)₆]²⁺ + HO₂⁻ ⇌ [Co(HO₂)(H₂O)₅]⁺ + H₂O.", "ωB97M-V": 5.6, "PBE0-D3(BJ)": 5.9, "r²SCAN-D4": 6.7}, {"member": "phenolate, as C₆H₅O⁻", "note": "[Co(H₂O)₆]²⁺ + C₆H₅O⁻ ⇌ [Co(C₆H₅O)(H₂O)₅]⁺ + H₂O.", "ωB97M-V": 2.6, "PBE0-D3(BJ)": 3.9, "r²SCAN-D4": 2.5}, {"member": "phosphate, as H₂PO₄⁻", "note": "[Co(H₂O)₆]²⁺ + H₂PO₄⁻ ⇌ [Co(H₂PO₄)(H₂O)₅]⁺ + H₂O.", "ωB97M-V": 1.9, "PBE0-D3(BJ)": 2.6, "r²SCAN-D4": 2.0}, {"member": "picolinate, as C₆H₄NO₂⁻", "note": "[Co(H₂O)₆]²⁺ + C₆H₄NO₂⁻ ⇌ [Co(C₆H₄NO₂)(H₂O)₄]⁺ + 2 H₂O.", "ωB97M-V": 10.3, "PBE0-D3(BJ)": 11.4, "r²SCAN-D4": 11.3}, {"member": "pyrazole, as C₃H₃N₂⁻", "note": "[Co(H₂O)₆]²⁺ + C₃H₃N₂⁻ ⇌ [Co(C₃H₄N₂)(OH)(H₂O)₄]⁺ + H₂O.", "ωB97M-V": 8.7, "PBE0-D3(BJ)": 9.1, "r²SCAN-D4": 9.2}, {"member": "silicate, as H₃SiO₄⁻", "note": "[Co(H₂O)₆]²⁺ + H₃SiO₄⁻ ⇌ [Co(H₃SiO₄)(H₂O)₅]⁺ + H₂O.", "ωB97M-V": 3.5, "PBE0-D3(BJ)": 3.5, "r²SCAN-D4": 3.2}, {"member": "succinimidate, as C₄H₄NO₂⁻", "note": "[Co(H₂O)₆]²⁺ + C₄H₄NO₂⁻ ⇌ [Co(C₄H₄NO₂)(H₂O)₅]⁺ + H₂O. Its record lists a doubt.", "ωB97M-V": 7.4, "PBE0-D3(BJ)": 9.1, "r²SCAN-D4": 8.7}, {"member": "sulfamate, as H₂NSO₃⁻", "note": "[Co(H₂O)₆]²⁺ + H₂NSO₃⁻ ⇌ [Co(H₂NSO₃)(H₂O)₅]⁺ + H₂O.", "ωB97M-V": 3.0, "PBE0-D3(BJ)": 4.3, "r²SCAN-D4": 3.7}, {"member": "tetrazolate, as CHN₄⁻", "note": "[Co(H₂O)₆]²⁺ + CHN₄⁻ ⇌ [Co(CHN₄)(H₂O)₅]⁺ + H₂O.", "ωB97M-V": 4.5, "PBE0-D3(BJ)": 4.8, "r²SCAN-D4": 5.2}, {"member": "thiocyanate, as NCS⁻", "note": "[Co(H₂O)₆]²⁺ + NCS⁻ ⇌ [Co(NCS)(H₂O)₅]⁺ + H₂O.", "ωB97M-V": 4.8, "PBE0-D3(BJ)": 4.9, "r²SCAN-D4": 5.0}, {"member": "trifluoroacetate, as C₂F₃O₂⁻", "note": "[Co(H₂O)₆]²⁺ + C₂F₃O₂⁻ ⇌ [Co(C₂F₃O₂)(H₂O)₅]⁺ + H₂O.", "ωB97M-V": 1.4, "PBE0-D3(BJ)": 1.8, "r²SCAN-D4": 1.8}, {"member": "β-alaninate, as C₃H₆NO₂⁻", "note": "[Co(H₂O)₆]²⁺ + C₃H₆NO₂⁻ ⇌ [Co(C₃H₆NO₂)(H₂O)₄]⁺ + 2 H₂O.", "ωB97M-V": 7.4, "PBE0-D3(BJ)": 8.7, "r²SCAN-D4": 8.0}], "agreement": {"margin": 0.5, "all methods": {"on_each_member's_sign": {"agree": 44, "disagree": 0, "too_close_to_tell": 2}, "on_each_pair's_order": {"agree": 876, "disagree": 16, "too_close_to_tell": 143}}, "PBE0-D3(BJ) against ωB97M-V": {"on_each_member's_sign": {"agree": 44, "disagree": 0, "too_close_to_tell": 2}, "on_each_pair's_order": {"agree": 890, "disagree": 9, "too_close_to_tell": 136}, "mean_difference": 0.872, "mean_absolute_difference_as_percent_of_the_mean_size": 15.8, "mean_absolute_difference_in_changes_between_members_as_percent_of_their_mean_size": 21.4}, "r²SCAN-D4 against ωB97M-V": {"on_each_member's_sign": {"agree": 45, "disagree": 0, "too_close_to_tell": 1}, "on_each_pair's_order": {"agree": 907, "disagree": 4, "too_close_to_tell": 124}, "mean_difference": 0.611, "mean_absolute_difference_as_percent_of_the_mean_size": 10.8, "mean_absolute_difference_in_changes_between_members_as_percent_of_their_mean_size": 15.3}}}, {"quantity": "log₁₀ K of binding, with no outer waters", "methods_and_checks": ["Single points in def2-TZVPD and SMD water, with any CCSD(T) in a local approximation (DLPNO) and near its basis limit, on B3LYP-D4's structures and vibrations of the lowest forms that a learned potential proposed, at 25 °C. Each species' form was chosen by ωB97M-V, allowing for outer waters, and so needn't be its lowest without them, or in another method. Against 553 binding constants that were measured, or follow from measured constants, ωB97M-V's values with no outer waters were 9.3 powers of ten off on average (185% of their mean size), with a mean error of +9.3. Between like-charged cases that differ only in the ion or the ligand, the 2741 changes were off by 121% of their measured mean size, and 93% of the 1754 of a power of ten or more had the right sign. Within one oxidation state, the 2708 changes were off by 120% of their measured mean size, and 93% of the 1736 of a power of ten or more had the right sign. The check of ωB97M-V, whose marks were 2 powers of ten, 50% and 85%, was missed."]}, {"quantity": "the product's shortest bond from the centre to that ligand, in Å", "methods_and_checks": ["B3LYP-D4 in C-PCM water, with no outer waters. Each species' form was chosen by ωB97M-V, allowing for outer waters, and so needn't be its lowest without them, or in another method."], "members": [{"member": "1,2,3-triazole, as C₂H₂N₃⁻", "note": "In [Co(C₂H₂N₃)(H₂O)₅]⁺.", "B3LYP-D4": 2.049}, {"member": "1,2,4-triazole, as C₂H₂N₃⁻", "note": "In [Co(C₂H₂N₃)(H₂O)₅]⁺.", "B3LYP-D4": 2.051}, {"member": "3-amino-1,2,4-triazole, as C₂H₃N₄⁻", "note": "In [Co(C₂H₃N₄)(H₂O)₅]⁺.", "B3LYP-D4": 2.068}, {"member": "5-aminotetrazolate, as CH₂N₅⁻", "note": "In [Co(CH₂N₅)(H₂O)₅]⁺.", "B3LYP-D4": 2.071}, {"member": "8-hydroxyquinolinate, as C₉H₆NO⁻", "note": "In [Co(C₉H₆NO)(H₂O)₄]⁺.", "B3LYP-D4": 2.029}, {"member": "L-alaninate, as C₃H₆NO₂⁻", "note": "In [Co(C₃H₆NO₂)(H₂O)₄]⁺.", "B3LYP-D4": 2.059}, {"member": "L-histidinate, as C₆H₈N₃O₂⁻", "note": "In [Co(C₆H₈N₃O₂)(H₂O)₃]⁺.", "B3LYP-D4": 2.09}, {"member": "L-lactate, as C₃H₅O₃⁻", "note": "In [Co(C₃H₅O₃)(H₂O)₅]⁺.", "B3LYP-D4": 2.073}, {"member": "L-methioninate, as C₅H₁₀NO₂S⁻", "note": "In [Co(C₅H₁₀NO₂S)(H₂O)₃]⁺.", "B3LYP-D4": 2.078}, {"member": "L-prolinate, as C₅H₈NO₂⁻", "note": "In [Co(C₅H₈NO₂)(H₂O)₄]⁺.", "B3LYP-D4": 2.053}, {"member": "L-serinate, as C₃H₆NO₃⁻", "note": "In [Co(C₃H₆NO₃)(H₂O)₄]⁺.", "B3LYP-D4": 2.067}, {"member": "acetate, as C₂H₃O₂⁻", "note": "In [Co(C₂H₃O₂)(H₂O)₅]⁺.", "B3LYP-D4": 2.058}, {"member": "acetohydroxamate, as C₂H₄NO₂⁻", "note": "In [Co(C₂H₄NO₂)(H₂O)₄]⁺.", "B3LYP-D4": 2.01}, {"member": "acetylacetonate, as C₅H₇O₂⁻", "note": "In [Co(C₅H₇O₂)(H₂O)₄]⁺.", "B3LYP-D4": 2.019}, {"member": "benzimidazole, as C₇H₅N₂⁻", "note": "In [Co(C₇H₆N₂)(OH)(H₂O)₃]⁺.", "B3LYP-D4": 2.04}, {"member": "benzoate, as C₇H₅O₂⁻", "note": "In [Co(C₇H₅O₂)(H₂O)₅]⁺.", "B3LYP-D4": 2.058}, {"member": "benzotriazole, as C₆H₄N₃⁻", "note": "In [Co(C₆H₄N₃)(H₂O)₅]⁺.", "B3LYP-D4": 2.069}, {"member": "bicinate, as C₆H₁₂NO₄⁻", "note": "In [Co(C₆H₁₂NO₄)(H₂O)₂]⁺.", "B3LYP-D4": 2.023}, {"member": "bromide, as Br⁻", "note": "In [CoBr(H₂O)₅]⁺.", "B3LYP-D4": 2.541}, {"member": "chloride, as Cl⁻", "note": "In [CoCl(H₂O)₅]⁺.", "B3LYP-D4": 2.375}, {"member": "cyanide, as CN⁻", "note": "In [Co(CN)(H₂O)₅]⁺.", "B3LYP-D4": 2.073}, {"member": "fluoride, as F⁻", "note": "In [CoF(H₂O)₅]⁺.", "B3LYP-D4": 1.948}, {"member": "formate, as CHO₂⁻", "note": "In [Co(CHO₂)(H₂O)₅]⁺.", "B3LYP-D4": 2.074}, {"member": "glycinate, as C₂H₄NO₂⁻", "note": "In [Co(C₂H₄NO₂)(H₂O)₄]⁺.", "B3LYP-D4": 2.068}, {"member": "glycolate, as C₂H₃O₃⁻", "note": "In [Co(C₂H₃O₃)(H₂O)₄]⁺.", "B3LYP-D4": 2.047}, {"member": "hexafluoroacetylacetonate, as C₅HF₆O₂⁻", "note": "In [Co(C₅HF₆O₂)(H₂O)₄]⁺.", "B3LYP-D4": 2.058}, {"member": "hypophosphite, as H₂PO₂⁻", "note": "In [Co(H₂PO₂)(H₂O)₅]⁺.", "B3LYP-D4": 2.055}, {"member": "imidazole, as C₃H₃N₂⁻", "note": "In [Co(C₃H₄N₂)(OH)(H₂O)₄]⁺.", "B3LYP-D4": 2.091}, {"member": "iodide, as I⁻", "note": "In [CoI(H₂O)₅]⁺.", "B3LYP-D4": 2.774}, {"member": "maltolate, as C₆H₅O₃⁻", "note": "In [Co(C₆H₅O₃)(H₂O)₄]⁺.", "B3LYP-D4": 2.02}, {"member": "methanesulfonate, as CH₃O₃S⁻", "note": "In [Co(CH₃O₃S)(H₂O)₅]⁺.", "B3LYP-D4": 2.118}, {"member": "methanethiolate, as CH₃S⁻", "note": "In [Co(CH₃S)(H₂O)₅]⁺.", "B3LYP-D4": 2.301}, {"member": "nitrate, as NO₃⁻", "note": "In [Co(NO₃)(H₂O)₅]⁺.", "B3LYP-D4": 2.13}, {"member": "nitrite, as NO₂⁻", "note": "In [Co(NO₂)(H₂O)₄]⁺.", "B3LYP-D4": 2.173}, {"member": "peroxide, as HO₂⁻", "note": "In [Co(HO₂)(H₂O)₅]⁺.", "B3LYP-D4": 1.951}, {"member": "phenolate, as C₆H₅O⁻", "note": "In [Co(C₆H₅O)(H₂O)₅]⁺.", "B3LYP-D4": 1.963}, {"member": "phosphate, as H₂PO₄⁻", "note": "In [Co(H₂PO₄)(H₂O)₅]⁺.", "B3LYP-D4": 2.074}, {"member": "picolinate, as C₆H₄NO₂⁻", "note": "In [Co(C₆H₄NO₂)(H₂O)₄]⁺.", "B3LYP-D4": 2.068}, {"member": "pyrazole, as C₃H₃N₂⁻", "note": "In [Co(C₃H₄N₂)(OH)(H₂O)₄]⁺.", "B3LYP-D4": 2.116}, {"member": "silicate, as H₃SiO₄⁻", "note": "In [Co(H₃SiO₄)(H₂O)₅]⁺.", "B3LYP-D4": 2.004}, {"member": "succinimidate, as C₄H₄NO₂⁻", "note": "In [Co(C₄H₄NO₂)(H₂O)₅]⁺.", "B3LYP-D4": 2.119}, {"member": "sulfamate, as H₂NSO₃⁻", "note": "In [Co(H₂NSO₃)(H₂O)₅]⁺.", "B3LYP-D4": 2.218}, {"member": "tetrazolate, as CHN₄⁻", "note": "In [Co(CHN₄)(H₂O)₅]⁺.", "B3LYP-D4": 2.075}, {"member": "thiocyanate, as NCS⁻", "note": "In [Co(NCS)(H₂O)₅]⁺.", "B3LYP-D4": 2.016}, {"member": "trifluoroacetate, as C₂F₃O₂⁻", "note": "In [Co(C₂F₃O₂)(H₂O)₅]⁺.", "B3LYP-D4": 2.092}, {"member": "β-alaninate, as C₃H₆NO₂⁻", "note": "In [Co(C₃H₆NO₂)(H₂O)₄]⁺.", "B3LYP-D4": 2.035}]}]}